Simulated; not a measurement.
{"title": "HF breaking the Si–O back bond of (*NH)₂(*O)SiF, with a neighbouring group of the surface as the proton's relay, on amorphous Si₂N₂O with 1.7 NH₂, 3.4 OH and 3.4 NH per nm², at site 1", "sort": "cleavage of a back bond", "process": "chemical etching, by neutral molecules or atoms in a vacuum, with no ions, light or solvent", "equation": "(*NH)₂(*O)SiF + HF(g) → (*NH)₂SiF₂ + *OH", "notation": "A star marks an atom that is bound to the rest of the solid, a dot a dangling bond, and (g) one molecule or atom in the gas.", "surface": "amorphous Si₂N₂O with 1.7 NH₂, 3.4 OH and 3.4 NH per nm². On the reacting Si atom, F took the place of OH. The values are those of this slab's site 1 alone, and a glass's other sites can differ widely, even with the same formula.", "molecules": ["HF, hydrogen fluoride"], "series": [{"series": "A molecule breaks one of a surface atom's bonds (the etchant: HF; the surface: amorphous Si₂N₂O with 1.7 NH₂, 3.4 OH and 3.4 NH per nm²; the site: 1; the bond: to *O (a back bond); the atom's end groups: F; the atom's bonds to the solid: 3)", "what_changes": "the proton's relay", "here": "a group of the surface"}, {"series": "A molecule breaks one of a surface atom's bonds (the etchant: HF; the proton's relay: a group of the surface; the surface: amorphous Si₂N₂O with 1.7 NH₂, 3.4 OH and 3.4 NH per nm²; the site: 1; the atom's end groups: F; the atom's bonds to the solid: 3; the kind of bond: one to the solid)", "what_changes": "the bond", "here": "to *O (a back bond)"}, {"series": "A molecule breaks one of a surface atom's bonds (the etchant: HF; the proton's relay: a group of the surface; the surface: amorphous Si₂N₂O with 1.7 NH₂, 3.4 OH and 3.4 NH per nm²; the site: 1; the bond: to *O (a back bond); the atom's bonds to the solid: 3)", "what_changes": "the atom's end groups", "here": "F"}, {"series": "A molecule breaks one of a surface atom's bonds (the etchant: HF; the proton's relay: a group of the surface; the atom's end groups: F; the atom's bonds to the solid: 3; the kind of bond: one to the solid)", "what_changes": "the surface and its site, and where an atom has unlike bonds the one that breaks", "here": "amorphous Si₂N₂O with 1.7 NH₂, 3.4 OH and 3.4 NH per nm²; site 1; (*NH)₂(*O)SiF; bond to *O (a back bond)"}, {"series": "A molecule breaks one of a surface atom's bonds (the etchant: HF; the proton's relay: a group of the surface; the surface: amorphous Si₂N₂O with 1.7 NH₂, 3.4 OH and 3.4 NH per nm²; the site: 1; the atom's end groups at first: F; the kind of bond: one to the solid; the earlier steps' gas: HF)", "what_changes": "the number of earlier steps on that atom, and where an atom has unlike bonds the one that breaks", "here": "0, (*NH)₂(*O)SiF, bond to *O (a back bond)"}], "method": {"slab": "The slab was cut from a glass that learned NEP potentials quenched from the melt, and that r²SCAN+rVV10 relaxed to zero stress. Its lower part is held, and the cut bonds there are capped with H. The learned PET-MAD-S 1.6 annealed both the glass and the slab's top, and r²SCAN+rVV10 then chose among several forms. For this record DFT relaxed all but the 43 held atoms of the slab's 114 (Si₃₅N₃₈H₂₃O₁₇F), in a periodic cell of 10.92 by 10.79 Å at 90° (1.18 nm²) that is 25 Å high. The cell's sides and the held atoms' places were set beforehand, with our DFT code, another plane-wave PAW code.", "dft": "Plane-wave PAW DFT in VASP 6.6.1, with a cutoff of 500 eV, the Γ point alone, Gaussian smearing of 0.01 eV and a dipole correction. Each gas is one molecule in a box, at the same cutoff. The PAW datasets are VASP's F_GW_new, H_GW, N_GW_new, O_GW_new and Si, whose projectors are applied in real space on slabs. Structures were converged on r²SCAN+rVV10's own forces, to 0.03 eV/Å unless a doubt says otherwise, by our optimiser, in which a learned potential only chooses the next point. Each energy is then a single point from a fresh start, with its total moment held at a whole number. Where a closed shell on a slab had orbitals that polarise easily, or a narrow gap, a start with opposed moments was tried too, and a triplet if that won, if the gap was narrow or, in r²SCAN+rVV10, if one atom had filled and empty levels close together. A molecule with a small gap was tried at other total moments. Other methods began from r²SCAN+rVV10's moments, and on a slab kept an open shell's total. The lowest state is given, and that search can miss a lower one. The values in HSE06-D3(BJ), rev-vdW-DF2 and RPBE are such single points on r²SCAN+rVV10's structures, and not those methods' own minima or saddles. RPBE has no dispersion term, so can put a state that dispersion binds, as it does a large adsorbed molecule, far too high. Short launches in RPBE start each run, seed its spins, and print the charges of r²SCAN+rVV10's orbitals, which they then hold still. Their energies and forces, of which VASP can warn, aren't used. HSE06's exact exchange is on VASP's coarser grid (PRECFOCK = Fast), which by an estimate puts about 1% of such cases off by 0.02 to 0.05 eV, or over 10% of a small value.", "search": "Paths were searched with the potential PET-MAD (PET-MAD-S 1.6, learned from r²SCAN without spin), with D3(BJ) added. From 1 choice of reacting atoms it relaxed 151 poses with the bonds half made, tried to climb from 1 of them to saddles, and drove the bonds from 16 other starts, and found 17 paths, repeats included. 2 of the lowest paths were then tried in DFT. The record gives one that runs downhill from the gas if there is one, and otherwise the lowest, preferring those without side reactions. Each saddle has a negative curvature in DFT, and was followed down on both sides. A lower path, or another reaction altogether, may exist. Any barrier between the gas and the path's start wasn't searched for in DFT. Beside those counts, a second search from 21 new starts, with another learned potential, offered DFT one further path. The path that is given came from it. The lowest product was also sought by a second search, from new starts. Paths were only sought at the bonds that have a relay nearby, but products at any of the site's like bonds. Adsorbed forms were then sought again, by 114 relaxations on PET-MAD, this time also keeping those in which a proton passes to a base. Some began on the nearby NH₂ groups, which was only tried for hydrogen halides. DFT relaxed 1 of the new forms, which gave the adsorbed complex.", "zero_point_terms": "They are harmonic, from the vibrations of 14 atoms at and around the reacting bonds, with all the others held. DFT's are from central differences of 0.03 Å, which soften the turning of an X–H, so that a free H₂'s or HF's reads up to about 200i cm⁻¹. "}, "known_errors": ["Where 17 saddles from the same search were set against experiments, mostly for small molecules on silicon and metals, r²SCAN+rVV10's energy from the gas was off by 0.38 eV on average (70% of their mean size), and too low in 16. Against seven measured activation energies of eliminations from silanes, halodisilanes and germanes in the gas, r²SCAN+rVV10 with zero-point terms was off by 0.18 eV on average (8%), and missed our mark on the changes between like reactions (0.28 eV off, or about 100% of their mean size). On those molecules ωB97M-V (7%) and CCSD(T) (5%) met our marks. The highest step of one atom's removal didn't predict the measured activation energies of eight whole etches of Si and SiO₂, and missed our mark. Three of those, all by halogens or their atoms, had a stage for which no path to a stable product was found, and the other five were off by 0.8 eV on average (about 80%). These checks, and any counts of repeated searches, are from calculations in our DFT code, another code. The quickest 26 of 28 steps that were searched afresh in both codes had the same sort of outcome, though in one a search found only a part of the path. Their r²SCAN+rVV10 barriers and other energies differed by a mean 0.018 eV (under 2%), and by at most 0.05 eV but for two reaction energies (0.13 and 0.28 eV), whose searches probably found different products. The other 2 weren't compared.", "In a random 44 steps with a whole barrier, a harder search from another seed moved that by a mean 0.04 eV (3%), and lowered no highest saddle by over 0.05 eV, but in two it found only a barrier 0.3 or 0.5 eV (5 or 48%) higher. Of eight with a partial or stray path, it lowered one by 1.05 eV (75% of those barriers' mean). Of 11 with no barrier, it gave a saddle in one. ", "Energies are electronic ones, extrapolated to no smearing, with no zero-point, thermal or entropy terms and no spin–orbit coupling. They hold for this slab and coverage, and the slab's size wasn't varied for this case.", "A lower adsorbed form may still lie nearby. "], "doubts": ["This is one patch of 1.2 nm² of one glass, whose sites differ from each other and from other patches'. Its top has tetrahedra that share an edge, which may be unusually reactive."], "reacting_bonds": {"mechanism_searched": "The reacting Si atom gains F, and the O atom from which it parts gains H. The proton goes by way of a neighbouring group of the surface, which takes it and gives up one of its own.", "site_and_mechanism": "by a relay", "bonds_to_form": ["Si82–F115", "N79–H116", "O69–H98"], "bonds_to_break": ["F115–H116", "N79–H98", "Si82–O69"]}, "outcome": "Two saddles were found on the path.", "values": [{"quantity": "barrier", "definition": "The energy of saddle 2 less that of the adsorbed complex. It's the path's largest rise from a minimum to a later saddle. The path itself starts 0.20 eV above the latter, and no barrier between those two was calculated. Each method takes its own largest such value, among the sound states that it calculated, so in RPBE it's from the adsorbed complex to saddle 1.", "eV": {"r²SCAN+rVV10": 1.77, "HSE06-D3(BJ)": 1.92, "rev-vdW-DF2": 1.59, "RPBE": 1.78}, "agreement": "The slab's 3 methods with dispersion span 0.33 eV, or 19% of r²SCAN+rVV10's value.", "zero_point_term_to_add_eV": {"r²SCAN+rVV10": -0.09}}, {"quantity": "saddle's energy from the gas", "definition": "The energy of saddle 2 less that of the reactants apart. It's negative where the saddle lies below the gas's level. Each method takes its own largest such value, among the sound states that it calculated, so in RPBE it's from the reactants apart to saddle 1.", "eV": {"r²SCAN+rVV10": 0.78, "HSE06-D3(BJ)": 1.01, "rev-vdW-DF2": 0.67, "RPBE": 1.21}, "agreement": "The slab's 3 methods with dispersion agree on the sign, and span 0.34 eV, or 44% of r²SCAN+rVV10's value. RPBE, without dispersion, has the same sign as r²SCAN+rVV10.", "zero_point_term_to_add_eV": {"r²SCAN+rVV10": -0.04}}, {"quantity": "reverse barrier", "definition": "The energy of saddle 2 less that of the path's end. It's the largest such rise on the way back from the path's end. Each method takes its own largest such value, among the sound states that it calculated, so in RPBE it's from the path's end to saddle 1.", "eV": {"r²SCAN+rVV10": 1.54, "HSE06-D3(BJ)": 1.62, "rev-vdW-DF2": 1.3, "RPBE": 1.6}, "agreement": "The slab's 3 methods with dispersion span 0.32 eV, or 21% of r²SCAN+rVV10's value.", "zero_point_term_to_add_eV": {"r²SCAN+rVV10": -0.11}}, {"quantity": "largest rise", "definition": "Each method's own largest rise from one state to a later one, between the reactants and the products, among the states that it calculated. In r²SCAN+rVV10 it's from the adsorbed complex to saddle 2.", "eV": {"r²SCAN+rVV10": 1.77, "HSE06-D3(BJ)": 1.92, "rev-vdW-DF2": 1.59, "RPBE": 1.78}, "agreement": "The slab's 3 methods with dispersion span 0.33 eV, or 19% of r²SCAN+rVV10's value.", "zero_point_term_to_add_eV": {"r²SCAN+rVV10": -0.09}}, {"quantity": "adsorption energy", "definition": "The energy of the adsorbed complex less that of the reactants apart. It's negative where the gas binds, before it reacts. Only places near the reacting sites were searched.", "eV": {"r²SCAN+rVV10": -0.99, "HSE06-D3(BJ)": -0.91, "rev-vdW-DF2": -0.93, "RPBE": -0.57}, "agreement": "The slab's 3 methods with dispersion agree on the sign, and span 0.08 eV, or 8% of r²SCAN+rVV10's value. RPBE, without dispersion, has the same sign as r²SCAN+rVV10.", "zero_point_term_to_add_eV": {"r²SCAN+rVV10": 0.05}}, {"quantity": "reaction energy", "definition": "The energy of the path's end less that of the reactants apart. It's negative where the step releases energy. The product is the minimum in which this path ends, and may not be the lowest.", "eV": {"r²SCAN+rVV10": -0.76, "HSE06-D3(BJ)": -0.61, "rev-vdW-DF2": -0.63, "RPBE": -0.39}, "agreement": "The slab's 3 methods with dispersion agree on the sign, and span 0.15 eV, or 20% of r²SCAN+rVV10's value. RPBE, without dispersion, has the same sign as r²SCAN+rVV10.", "zero_point_term_to_add_eV": {"r²SCAN+rVV10": 0.08}}, {"quantity": "reaction energy to the lowest product found", "definition": "The same equation's energy, to the lowest product of a separate search over sites and conformers, which a learned potential proposed and DFT relaxed. No path to that product was calculated. This case's series take this value. Its route or site: by a relay. In it O69 is bonded to H98 and Si64; N79 is bonded to H116, Si62 and Si75; Si82 is bonded to F115, F114, N81 and N85; H98 is bonded to O69; F115 is bonded to Si82; H116 is bonded to N79.", "eV": {"r²SCAN+rVV10": -0.85, "HSE06-D3(BJ)": -0.71, "rev-vdW-DF2": -0.74, "RPBE": -0.55}, "agreement": "The slab's 3 methods with dispersion agree on the sign, and span 0.14 eV, or 16% of r²SCAN+rVV10's value. RPBE, without dispersion, has the same sign as r²SCAN+rVV10."}], "rate_constants": {"about": "log₁₀ of rates in s⁻¹ over one saddle at one site, by harmonic transition-state theory. Each takes its method's energies, and r²SCAN+rVV10's quantum vibrations of the atoms that the zero-point terms cover, with those under 50 cm⁻¹ raised to that. The spread is that of the methods with dispersion. It isn't the whole error, since tunnelling, other paths, anharmonic motion and the other atoms' entropy are left out. None is given where a barrier is too low for the theory, or from a molecule that the method binds by under 3kT. They haven't been checked against measurements, and aren't rates of growth or etching.", "tables": [{"of": "From the gas over saddle 2. It's for a free site and an ideal gas at 1 Torr, and holds while adsorbed molecules mostly desorb again. None is given where they would mostly fill the site. In RPBE another of the path's rises is larger, so there the step can be slower than this.", "rates": [{"celsius": 250, "log10_per_second": {"r²SCAN+rVV10": -3.9, "HSE06-D3(BJ)": -6.1, "rev-vdW-DF2": -2.8, "RPBE": -6.0}, "spread_in_decades": 3.3}, {"celsius": 600, "log10_per_second": {"r²SCAN+rVV10": -1.0, "HSE06-D3(BJ)": -2.3, "rev-vdW-DF2": -0.3, "RPBE": -2.2}, "spread_in_decades": 2.0}]}, {"of": "From the adsorbed complex over saddle 2. The molecule can desorb instead, so this doesn't rank gases by how readily they react. In RPBE another of the path's rises is larger, so there the step can be slower than this.", "rates": [{"celsius": 25, "log10_per_second": {"r²SCAN+rVV10": -15.4, "HSE06-D3(BJ)": -17.9, "rev-vdW-DF2": -12.4, "RPBE": -11.9}, "spread_in_decades": 5.5}, {"celsius": 250, "log10_per_second": {"r²SCAN+rVV10": -2.9, "HSE06-D3(BJ)": -4.3, "rev-vdW-DF2": -1.2, "RPBE": -0.9}, "spread_in_decades": 3.1}, {"celsius": 600, "log10_per_second": {"r²SCAN+rVV10": 3.7, "HSE06-D3(BJ)": 2.9, "rev-vdW-DF2": 4.8, "RPBE": 5.0}, "spread_in_decades": 1.9}]}, {"of": "Backwards from the path's end over saddle 2. In RPBE another of the path's rises is larger, so there the step can be slower than this.", "rates": [{"celsius": 25, "log10_per_second": {"r²SCAN+rVV10": -11.6, "HSE06-D3(BJ)": -13.0, "rev-vdW-DF2": -7.6, "RPBE": -9.1}, "spread_in_decades": 5.4}, {"celsius": 250, "log10_per_second": {"r²SCAN+rVV10": -1.3, "HSE06-D3(BJ)": -2.1, "rev-vdW-DF2": 1.0, "RPBE": 0.2}, "spread_in_decades": 3.1}, {"celsius": 600, "log10_per_second": {"r²SCAN+rVV10": 4.2, "HSE06-D3(BJ)": 3.7, "rev-vdW-DF2": 5.6, "RPBE": 5.1}, "spread_in_decades": 1.9}]}]}, "notes": ["Where two minima follow each other on the path, the saddle between them wasn't located. They can differ in conformation or in bonding."], "states": {"about": "All of these are r²SCAN+rVV10's, unless a key names another method. An atom's number is its place in the cell, and a bonded neighbour is any atom within about 1.3 times the sum of the covalent radii, which at a saddle can be a mere contact. Energies count from the surface before the step, with any arriving gas far away. An imaginary wavenumber is from DFT's curvature along a direction that the optimiser's model gave, so its size is roughly a lower limit. Stiff vibrations are the harmonic ones above 1300 cm⁻¹, of the atoms around the reacting bonds alone. A slab's gap and edges are those of the whole thin slab at its k-points, surface states and underside included, so they aren't the material's own. Where a molecule has no bound empty level, its LUMO is a state of its box. The dipole is the whole cell's, and is positive where its positive end is on top. Bader's charges are from VASP's smooth valence density, in basins that critic2 found, and in tests lay up to 0.23 e from those of our DFT code (about 6% of Si's, and 10% of H's). ", "in_order": [{"state": "the surface before the step", "is": "a minimum", "lengths_Å": {"O69–H98": 3.11, "N79–H98": 1.02, "Si82–O69": 1.64}, "stiff_vibrations_per_cm": [3424, 3520, 3564], "bonded_neighbours_Å": {"O69": "Si64 1.62, Si82 1.64", "N79": "H98 1.02, Si75 1.69, Si62 1.70", "Si82": "F114 1.59, O69 1.64, N85 1.69, N81 1.71", "H98": "N79 1.02"}, "bader_charges_e": {"O69": -1.63, "N79": -2.04, "Si82": 3.19, "H98": 0.49}, "gap_eV": {"r²SCAN+rVV10": 4.44, "HSE06-D3(BJ)": 5.19}, "band_edges_from_the_vacuum_eV": {"r²SCAN+rVV10": {"highest_filled": -5.53, "lowest_empty": -1.09}, "HSE06-D3(BJ)": {"highest_filled": -6.2, "lowest_empty": -1.01}}, "dipole_e_Å": -0.07, "angles_deg": {"Si82–O69–Si64": 124}}, {"state": "the arriving gas", "is": "a molecule of HF", "lengths_Å": {"F115–H116": 0.92}, "stiff_vibrations_per_cm": [4055], "bonded_neighbours_Å": {"F115": "H116 0.92", "H116": "F115 0.92"}, "bader_charges_e": {"F115": -0.77, "H116": 0.77}, "homo_lumo_gap_eV": {"r²SCAN+rVV10": 9.72, "HSE06-D3(BJ)": 10.73}}, {"state": "the adsorbed complex", "is": "a minimum off the path, the lowest that was found with the gas whole, which may lie at another site", "energy_eV": -0.99, "lengths_Å": {"F115–H116": 1.07, "H116–N111": 1.38, "F115–H110": 1.63}, "stiff_vibrations_per_cm": [1675, 3410, 3513, 3581], "bonded_neighbours_Å": {"H110": "O109 0.98", "N111": "H113 1.02, H112 1.02, Si84 1.76", "F115": "H116 1.07", "H116": "F115 1.07"}, "bader_charges_e": {"H110": 0.71, "N111": -1.57, "F115": -0.8, "H116": 0.68, "sum over the atoms from the gas": -0.12}, "gap_eV": {"r²SCAN+rVV10": 4.47, "HSE06-D3(BJ)": 5.27}, "dipole_e_Å": -0.22}, {"state": "the path's start", "is": "a minimum", "energy_eV": -0.79, "lengths_Å": {"Si82–F115": 5.71, "N79–H116": 1.64, "O69–H98": 3.1, "F115–H116": 0.98, "N79–H98": 1.02, "Si82–O69": 1.64}}, {"state": "saddle 1", "is": "a saddle", "energy_eV": 0.69, "lengths_Å": {"Si82–F115": 2.13, "N79–H116": 1.15, "O69–H98": 2.49, "F115–H116": 1.37, "N79–H98": 1.03, "Si82–O69": 1.68}, "angles_deg": {"H116–F115–Si82": 101, "O69–Si82–F115": 83, "F115–H116–N79": 155, "H98–N79–H116": 91, "N79–H98–O69": 130, "Si82–O69–H98": 100}, "imaginary_wavenumber_per_cm": 412, "stiff_vibrations_per_cm": [1437, 1976, 3290, 3585, 3606], "bonded_neighbours_Å": {"O69": "Si64 1.61, Si82 1.68", "N79": "H98 1.03, H116 1.15, Si75 1.78, Si62 1.78", "Si82": "F114 1.59, F115 2.13, O69 1.68, N85 1.69, N81 1.79", "H98": "N79 1.03", "F115": "Si82 2.13", "H116": "N79 1.15"}, "bader_charges_e": {"O69": -1.63, "N79": -1.92, "Si82": 3.21, "H98": 0.51, "F115": -0.81, "H116": 0.6, "sum over the atoms from the gas": -0.21}, "gap_eV": {"r²SCAN+rVV10": 4.44, "HSE06-D3(BJ)": 5.28}, "dipole_e_Å": -0.35}, {"state": "intermediate 1", "is": "a minimum", "energy_eV": 0.1, "lengths_Å": {"Si82–F115": 1.73, "N79–H116": 1.02, "O69–H98": 2.87, "F115–H116": 3.48, "N79–H98": 1.04, "Si82–O69": 1.71}}, {"state": "intermediate 2", "is": "a minimum", "energy_eV": 0.12, "lengths_Å": {"Si82–F115": 1.63, "N79–H116": 1.02, "O69–H98": 2.93, "F115–H116": 4.75, "N79–H98": 1.07, "Si82–O69": 1.82}}, {"state": "saddle 2", "is": "a saddle", "energy_eV": 0.78, "lengths_Å": {"Si82–F115": 1.58, "N79–H116": 1.02, "O69–H98": 1.41, "F115–H116": 3.91, "N79–H98": 1.29, "Si82–O69": 3.08}, "angles_deg": {"H116–F115–Si82": 68, "O69–Si82–F115": 70, "F115–H116–N79": 116, "H98–N79–H116": 97, "N79–H98–O69": 170, "Si82–O69–H98": 99}, "imaginary_wavenumber_per_cm": 1304, "stiff_vibrations_per_cm": [1362, 1518, 3392, 3453, 3514], "bonded_neighbours_Å": {"O69": "Si64 1.59", "N79": "H116 1.02, H98 1.29, Si75 1.78, Si62 1.79", "Si82": "F115 1.58, F114 1.60, N81 1.69, N85 1.70", "H98": "N79 1.29", "F115": "Si82 1.58", "H116": "N79 1.02"}, "bader_charges_e": {"O69": -1.51, "N79": -1.9, "Si82": 3.2, "H98": 0.58, "F115": -0.85, "H116": 0.49, "sum over the atoms from the gas": -0.36}, "gap_eV": {"r²SCAN+rVV10": 4.43, "HSE06-D3(BJ)": 5.2}, "dipole_e_Å": -0.2}, {"state": "the path's end", "is": "a minimum", "energy_eV": -0.76, "lengths_Å": {"Si82–F115": 1.59, "N79–H116": 1.02, "O69–H98": 0.97, "F115–H116": 3.93, "N79–H98": 3.08, "Si82–O69": 3.09}, "stiff_vibrations_per_cm": [3457, 3467, 3508, 3712], "bonded_neighbours_Å": {"O69": "H98 0.97, Si64 1.62", "N79": "H116 1.02, Si62 1.70, Si75 1.70", "Si82": "F115 1.59, F114 1.60, N81 1.69, N85 1.70", "H98": "O69 0.97", "F115": "Si82 1.59", "H116": "N79 1.02"}, "bader_charges_e": {"O69": -1.46, "N79": -2.03, "Si82": 3.2, "H98": 0.65, "F115": -0.85, "H116": 0.48, "sum over the atoms from the gas": -0.37}, "gap_eV": {"r²SCAN+rVV10": 4.46, "HSE06-D3(BJ)": 5.26}, "dipole_e_Å": -0.32}]}, "structures": {"about": "Positions in Å of the reacting groups and the atoms that hold them, with the vacuum along +z. The minima and saddles are r²SCAN+rVV10's. The slab is periodic in its plane, so two bonded atoms may be printed a cell apart.", "the path's start": "Si62 3.98 9.00 13.64; Si64 3.69 3.36 13.61; O69 3.20 4.81 14.14; Si75 6.47 8.12 14.70; N79 4.77 8.27 14.99; N81 0.60 4.57 15.15; Si82 2.22 5.04 15.44; N85 2.36 6.69 15.77; H98 4.27 7.46 15.36; F114 2.74 4.22 16.69; F115 4.40 10.14 16.78; H116 4.58 9.41 16.16", "saddle 1": "Si62 3.90 8.97 13.64; Si64 3.72 3.38 13.63; O69 3.32 4.85 14.15; Si75 6.48 8.03 14.65; N79 4.72 7.74 14.63; N81 0.83 4.62 15.10; Si82 2.47 5.17 15.56; N85 2.13 6.81 15.86; H98 4.68 6.93 13.99; F114 2.71 4.14 16.75; F115 4.36 5.90 16.22; H116 4.45 7.08 15.53", "saddle 2": "Si62 3.91 8.98 13.58; Si64 3.81 3.64 13.69; O69 3.69 5.18 14.06; Si75 6.34 7.95 14.63; N79 4.59 7.66 14.59; N81 0.52 4.60 15.21; Si82 1.61 5.22 16.33; N85 2.15 6.79 15.97; H98 4.24 6.48 14.24; F114 0.86 5.33 17.75; F115 2.76 4.19 16.68; H116 4.16 7.65 15.52", "the path's end": "Si62 3.97 9.00 13.67; Si64 3.72 3.41 13.60; O69 3.41 4.97 13.90; Si75 6.43 8.10 14.71; N79 4.75 8.20 14.95; N81 0.40 4.56 15.24; Si82 1.53 5.16 16.34; N85 2.19 6.66 15.90; H98 4.08 5.55 13.53; F114 0.81 5.33 17.76; F115 2.63 4.07 16.67; H116 4.26 7.41 15.37"}, "run_times": ["r²SCAN+rVV10 relaxation in VASP, with the learned potential PET-MAD choosing the steps (114 atoms): 455 s on 16 vCPUs (AMD EPYC).", "r²SCAN+rVV10 single point in VASP, after a rough start in RPBE, 19 runs (114 to 116 atoms): 174 to 321 s each on 32 vCPUs (AMD EPYC, Intel Xeon).", "search for the lowest product with the learned potential PET-MAD and D3(BJ), 2 runs (116 atoms): 493 to 780 s each on 16 vCPUs (AMD EPYC).", "search for the step's paths with the learned potential PET-MAD and D3(BJ) (116 atoms): 4,105 s on 16 vCPUs (AMD EPYC).", "starts for a second search with the learned potential PET-MAD and D3(BJ) (116 atoms): 527 s on 8 vCPUs (AMD EPYC).", "searches for saddles and their ends with a learned potential, and not DFT (116 atoms): 98 s on one shared H100.", "single points on a second search's paths with the learned potential PET-MAD and D3(BJ) (116 atoms): 84 s on 4 vCPUs (AMD EPYC).", "r²SCAN+rVV10 relaxation in VASP, with the learned potential PET-MAD choosing the steps, 13 runs (114 to 116 atoms): 231 to 482 s each on 32 vCPUs (AMD EPYC, Intel Xeon).", "r²SCAN+rVV10 relaxation of a molecule in VASP, with the learned potential PET-MAD choosing the steps (2 atoms): 112 s on 8 vCPUs (AMD EPYC).", "r²SCAN+rVV10 single point of a molecule in VASP, after a rough start in RPBE (2 atoms): 94 s on 8 vCPUs (AMD EPYC).", "r²SCAN+rVV10 search for saddles and their ends in VASP, with the learned potential PET-MAD choosing the steps (116 atoms): 4,315 s on 32 vCPUs (AMD EPYC).", "first guesses at the step's saddles with the learned potential PET-MAD and D3(BJ) (116 atoms): 515 s on 16 vCPUs (AMD EPYC).", "relaxations with a learned potential, and not DFT (116 atoms): 62 s on one shared H100.", "checks of the proposed structures with the learned potential PET-MAD and D3(BJ) (116 atoms): 34 s on 8 vCPUs (AMD EPYC).", "rev-vdW-DF2 single point in VASP, after a rough start in RPBE, 7 runs (114 to 116 atoms): 125 to 218 s each on 16 vCPUs (AMD EPYC, Intel Xeon).", "RPBE single point in VASP, after a rough start in RPBE, 7 runs (114 to 116 atoms): 108 to 198 s each on 16 vCPUs (AMD EPYC).", "HSE06-D3(BJ) single point in VASP, after a rough start in RPBE, 7 runs (114 to 116 atoms): 251 to 375 s each on 32 vCPUs (AMD EPYC, Intel Xeon).", "rev-vdW-DF2 single point of a molecule in VASP, after a rough start in RPBE (2 atoms): 34 s on 8 vCPUs (AMD EPYC).", "RPBE single point of a molecule in VASP, after a rough start in RPBE (2 atoms): 20 s on 8 vCPUs (AMD EPYC).", "HSE06-D3(BJ) single point of a molecule in VASP, after a rough start in RPBE (2 atoms): 30 s on 8 vCPUs (AMD EPYC).", "r²SCAN+rVV10 force constants by finite differences in VASP, 6 runs (114 to 116 atoms): 3,310 to 6,702 s each on 32 vCPUs (AMD EPYC, Intel Xeon).", "r²SCAN+rVV10 force constants by finite differences in VASP (2 atoms): 263 s on 8 vCPUs (AMD EPYC).", "search for adsorbed complexes with the learned potential PET-MAD and D3(BJ) (116 atoms): 678 s on 16 vCPUs (AMD EPYC)."]}